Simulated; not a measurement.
{"formula": "MnNi4Pd", "space_group": "F-43m", "property": "electric field gradients and quadrupole couplings", "method": {"name": "r²SCAN", "program": "our DFT code", "known_error": "In our tests on 74 crystals, none a known magnet or with a U, 83 quadrupole couplings lay typically 10% from the measured ones, but small ones can be far off, and in four salts with nearly degenerate d orbitals Fe's Mössbauer splittings were mostly 1.6 to 3 times too large."}, "notes": ["The gradients are for atoms at rest. Vzz is the tensor's principal value of largest size. A coupling is the size of eQVzz/h, for the isotope's tabulated quadrupole moment Q (Stone, IAEA, INDC(NDS)-0833, 2021).", "The gradient at Ni is less sure than the known error says. In our repeats of gradients over 0.3 × 10²¹ V/m² that passed our other checks, our DFT code's and VASP's sizes differed by over a quarter at 17 of 48 sites of Ni and 12 of 44 of Ir, against 4% of all others.", "The gradients are those of the magnetic state, whose order, uneven filling of the orbitals or slight distortion can give a site a gradient or an asymmetry that the structure's symmetry forbids. Where it makes a site's atoms differ, the largest is given. An NQR line leaves out the hyperfine field of that order, which would split it.", "The remaining notes are on the crystal's structure and ground state.", "r²SCAN can give a metal moments that are too large, or that the real one lacks, and can choose the wrong order."], "values": {"sites": {"Mn": {"Vzz_1e21_V_per_m2": 0.0}, "Ni": {"Vzz_1e21_V_per_m2": 1.88, "asymmetry": 0.0, "Vzz_axis": "along ⟨111⟩", "isotope": "61Ni", "quadrupole_coupling_size_MHz": 7.35, "highest_NQR_line_MHz": 3.67}, "Pd": {"Vzz_1e21_V_per_m2": 0.0}}}, "structure": {"cell": {"a": 6.611}, "sites": [["Mn", "4a", 0, 0, 0], ["Ni", "16e", 0.6246, 0.6246, 0.6246], ["Pd", "4c", 0.25, 0.25, 0.25]], "relaxed_in": "r²SCAN", "starting_structure": "a calculated one from the Alexandria database"}, "ground_state": {"method": "r²SCAN", "program": "our DFT code", "energy_above_hull_meV_per_atom": 105, "magnetic_order": "ferromagnetic"}, "notes_on_the_results": {"notes": ["Among the atoms of Ni, Vzz lies along 4 different directions.", "By Löwdin's projections, Ni's d orbitals hold 8.85 electrons, and dxy + dx²−y² − (dxz + dyz)/2 − dz² is +0.14, with z along the axis of Vzz. These counts move charge from anions to cations, so they compare only between sites with like neighbours, and to about 0.03 electron. A positive imbalance makes Vzz more positive, but uneven p orbitals, which aren't counted, often outweigh it."]}, "run_times": {"this_property": ["Our DFT code, r²SCAN single point with electric field gradients (6 atoms, 5,488 k-points, spin-polarised): 27 s on 16 vCPUs (AMD EPYC).", "Our DFT code, r²SCAN single point with electric field gradients (6 atoms, 14×14×14 k-mesh, spin-polarised): 56 s on 4 vCPUs (AMD EPYC).", "Our DFT code, r²SCAN single point (6 atoms, 11×11×11 k-mesh, spin-polarised): 62 s on 4 vCPUs (Intel Xeon).", "Together these used 15 vCPU-minutes."]}}